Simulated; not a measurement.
{"formula": "La5Ag4In", "space_group": "P4/mmm", "property": "electric field gradients and quadrupole couplings", "method": {"name": "r²SCAN", "program": "dft", "known_error": "In our tests on 74 crystals, 83 quadrupole couplings of various elements lay typically 10% from the measured ones, and within 25% four times in five, though small ones can be far off."}, "notes": ["The gradients are for atoms at rest. Vzz is the tensor's principal value of largest size. A coupling is the size of eQVzz/h, for the isotope's tabulated quadrupole moment Q (Stone, IAEA, INDC(NDS)-0833, 2021). A site's number counts its element's sites in the structure's order.", "Spin–orbit coupling is left out, which can move the gradients at and beside In. In our tests it moved some heavy elements' by next to nothing, and Bi's in Bi₂Se₃ by over half."], "values": {"sites": {"La1": {"Vzz_1e21_V_per_m2": 0.76, "asymmetry": 0.0, "isotope": "139La", "quadrupole_coupling_size_MHz": 3.78, "highest_NQR_line_MHz": 0.811}, "La2": {"Vzz_1e21_V_per_m2": -0.96, "asymmetry": 0.0, "isotope": "139La", "quadrupole_coupling_size_MHz": 4.77, "highest_NQR_line_MHz": 1.02}, "La3": {"Vzz_1e21_V_per_m2": -1.01, "asymmetry": 0.0, "isotope": "139La", "quadrupole_coupling_size_MHz": 5.04, "highest_NQR_line_MHz": 1.08}, "Ag1": {"Vzz_1e21_V_per_m2": -0.23, "asymmetry": 0.0}, "Ag2": {"Vzz_1e21_V_per_m2": 1.14, "asymmetry": 0.0}, "In": {"Vzz_1e21_V_per_m2": -8.86, "asymmetry": 0.0, "Vzz_axis": "along c", "isotope": "115In", "quadrupole_coupling_size_MHz": 165, "highest_NQR_line_MHz": 27.5}}}, "structure": {"cell": {"a": 3.823, "c": 19.446}, "sites": [["La", "1a", 0, 0, 0], ["La", "2g", 0, 0, 0.1961], ["La", "2g", 0, 0, 0.3928], ["Ag", "2h", 0.5, 0.5, 0.0978], ["Ag", "2h", 0.5, 0.5, 0.2921], ["In", "1d", 0.5, 0.5, 0.5]], "relaxed_in": "r²SCAN", "starting_structure": "a calculated one from the Alexandria database"}, "ground_state": {"method": "r²SCAN", "program": "dft", "energy_above_hull_meV_per_atom": 14, "magnetic_order": "none"}, "notes_on_the_results": {"notes": ["By Löwdin's projections, In's p orbital along the axis of Vzz holds 0.87 electrons, and the two across it 0.69 each on average. These counts move charge from anions to cations, so they compare only between sites with like neighbours, and to about 0.03 electron. In our tests an imbalance of under 0.2 electron followed the gradient poorly.", "At La1, La2, La3, Ag1 and Ag2, a coarser mesh of k-points may change the gradient by up to a quarter, or by 0.04 × 10²¹ V/m² where it is small."]}, "run_times": {"this_property": ["r²SCAN single point with electric field gradients, 2 runs (10 atoms): 14 s (676 k-points) and 23 s (1,350 k-points) on 16 vCPUs (AMD EPYC).", "r²SCAN single point (10 atoms, 324 k-points): 41 s on 4 vCPUs (AMD EPYC).", "Together these used 13 vCPU-minutes."]}}